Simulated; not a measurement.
{"property": "binding energies and charge levels of a defect pair", "host": "bixbyite In₂O₃", "formula": "In2O3", "space_group": "Ia-3", "defect": "F on a site of O next to Zn on a site of In", "symbol": "F_O–Zn_In", "method": "The defects' values and the gaps are calculated by DFT, and not measured. The main ones are the hybrid HSE06's, with PBE0's and r²SCAN's beside them where those were obtained. The program is the DFT code, a plane-wave PAW code, at 420 eV, with one mean-value k-point in each supercell. In every functional the cell is held at r²SCAN's lattice, and the host's sites and the distances between them are r²SCAN's. At each charge r²SCAN relaxed many starts in the small cell (sites, bonds made or broken, spins and random moves), and the best of those in the main cell. HSE06 then relaxed the best few at the charges that might be stable, with further starts where a carrier might settle on one atom. PBE0, whose gap is wider, relaxed HSE06's lowest states again. Charged cells have Kumagai and Oba's correction (Phys. Rev. B 89, 195205), by our own code, with the static permittivity. Band edges are the perfect crystal's in the same functional, a hybrid's from a coarse mesh plus r²SCAN's change to a fine one, and they aren't shifted to the measured gap. As a check of the size, r²SCAN's lowest structures were relaxed again in the large cell. There is no spin–orbit coupling, dispersion term or vibrational energy. Each run's spin is collinear and fixed. Open shells with no net spin were tried only on dangling bonds in a covalent crystal, or where some moments had turned over by themselves. Holes on separate anions were mostly tried only with parallel spins, so their net spin is undecided.", "known_error": "Against 60 measured levels of pairs, most of them in Si and none a deep one in an oxide, this method's HSE06 missed by 0.09 eV on average and by at most 0.42, so close levels or spins may be in the wrong order, and 14 of the 60 came out metastable or at or beyond a band's edge. Against 18 measured binding energies HSE06 missed by 0.21 eV on average and by at most 0.74, nearly always binding too strongly. Other functionals' values weren't checked against measurements. Levels in wide-gap oxides and nitrides are probably less sure, since they move with the share of exact exchange. The large cell moved about 95% of r²SCAN's levels and bindings by 0.09 eV or less, though it tends to move a layered host's further. Searching 61 defects again, with three times the random moves, found a lower state in HSE06 for 5 of them, by 0.2 to 0.5 eV, and at 7 of 183 stable charges.", "definitions": "The two parts are nearest neighbours of their kinds of site, and an interstitial lies beside its partner or on an atom beside it. A binding energy is the separate parts' energy less the pair's, so it's positive where they attract. At a fixed charge the parts share it in the cheapest way that their counted states allow, which may leave a hole (h⁺) or an electron (e⁻) to the crystal. At a given Fermi level each has its own stable charge, and electrons come and go at that level. A neutral defect is the lowest of its neutral state and its charged ones with their carriers given to the crystal, at the band's edge or self-trapped. Each charge has the lowest sites, shape and spin that were found for it, so a level may join states on unlike sites. Levels are thermodynamic. Stable charges, structures and unlabelled values are HSE06's. A level at or just beyond an edge is of a localised state, and may lie inside the real gap, above all where HSE06's is too narrow. Another functional's values are for the same charges, from its own valence band, and may lie outside its own gap. They're left out where no such state was obtained in it, or its lowest isn't counted. A state isn't counted if a carrier has over 30% of its weight spread on the far half of the atoms, so shallow, hydrogen-like levels are missing, and such a donor or acceptor shows as charged across the gap. Nor is one in which the host breaks down at an extreme charge, by joining its anions with more holes than the parts bring or by further atoms leaving their sites, though most that have a milder charge's shape do count, as do most pairs with v_O at +2. Such states weren't searched in full. A state's energy is its cell's less the perfect cell's, with its electrons exchanged at the valence band's top and no reservoir for its atoms. Its nearest atoms are in Å from its middle. An atom's moment is the spin in its share of the cell, which can be a neighbour's dangling bond's. A small v is a vacancy.", "notes_with_values_in_HSE06_unless_they_name_another_method": ["Some of these results are doubtful; see the notes after them."], "band_gap_eV": {"HSE06": 2.6, "PBE0": 3.3, "r2SCAN": 1.66}, "binding_energies": {"at_fixed_charge": [{"reaction": "F_O(+1) + Zn_In(0) → F_O–Zn_In(+1)", "binding_eV": {"HSE06": 0.42, "PBE0": 0.42, "r2SCAN": 0.42, "r2SCAN_in_the_large_cell": 0.41}}, {"reaction": "F_O(+1) + Zn_In(-1) → F_O–Zn_In(0)", "binding_eV": {"HSE06": 0.73, "PBE0": 0.73, "r2SCAN": 0.73, "r2SCAN_in_the_large_cell": 0.72}}], "by_fermi_level_in_HSE06": [{"fermi_level": "the host's own trapped hole's", "reaction": "F_O(+1) + Zn_In(+1) + e⁻ → F_O–Zn_In(+1)", "doubt": "Undecided, since in HSE06 it would move by -1.5 eV with the rearranged states that aren't counted.", "binding_eV": {"HSE06": -0.07}}, {"fermi_level": "mid-gap", "reaction": "F_O(+1) + Zn_In(-1) → F_O–Zn_In(0)", "binding_eV": {"HSE06": 0.73}}, {"fermi_level": "the conduction band's bottom", "reaction": "F_O(+1) + Zn_In(-1) → F_O–Zn_In(0)", "binding_eV": {"HSE06": 0.73}}], "between_neutral_defects_in_HSE06": {"binding_eV": {"HSE06": 2.52}, "with_their_carriers_in_the_crystal": ["F_O(+1)"]}, "further_apart_in_r2SCAN": {"charge": 0, "about": "Some pairings beyond nearest neighbours, on the nearest pair's kinds of site, each relaxed once at its spin, with no search. A negative energy means that it's bound more strongly.", "pairings": [{"sites_apart_Å": 3.83, "energy_above_the_nearest_pair_eV": {"r2SCAN": 0.39}}, {"sites_apart_Å": 4.03, "energy_above_the_nearest_pair_eV": {"r2SCAN": 0.44}}, {"sites_apart_Å": 4.28, "energy_above_the_nearest_pair_eV": {"r2SCAN": 0.44}}, {"sites_apart_Å": 4.3, "energy_above_the_nearest_pair_eV": {"r2SCAN": 0.43}}, {"sites_apart_Å": 4.31, "energy_above_the_nearest_pair_eV": {"r2SCAN": 0.41}}, {"sites_apart_Å": 4.34, "energy_above_the_nearest_pair_eV": {"r2SCAN": 0.39}}, {"sites_apart_Å": 4.78, "energy_above_the_nearest_pair_eV": {"r2SCAN": 0.41}}, {"sites_apart_Å": 4.98, "energy_above_the_nearest_pair_eV": {"r2SCAN": 0.4}}]}}, "stable_charges_in_HSE06": [1, 0], "charge_transition_levels": [{"transition": "(+1/0)", "above_valence_band_eV": {"HSE06": 0.5, "PBE0": 0.87, "r2SCAN": 0.21, "r2SCAN_in_the_large_cell": 0.21}, "below_conduction_band_in_HSE06_eV": 2.1}], "parts_alone": {"F_O": {"stable_charges_in_HSE06": [1], "charge_transition_levels": []}, "Zn_In": {"stable_charges_in_HSE06": [1, 0, -1], "charge_transition_levels": [{"transition": "(+1/0)", "above_valence_band_eV": {"HSE06": 0.6, "PBE0": 0.99, "r2SCAN": 0.01, "r2SCAN_in_the_large_cell": 0.01}, "below_conduction_band_in_HSE06_eV": 2.0}, {"transition": "(0/-1)", "above_valence_band_eV": {"HSE06": 0.81, "PBE0": 1.18, "r2SCAN": 0.52, "r2SCAN_in_the_large_cell": 0.52}, "below_conduction_band_in_HSE06_eV": 1.79}]}}, "states": [{"method": "HSE06", "charge": 1, "stable_for_fermi_levels_eV": [0.0, 0.5], "net_spin_μB": 1, "structure": "One Zn lies on a 6-fold site of In, with 5 O at 2.04 to 2.12 Å and 1 F at 2.57 Å. One F lies on a 4-fold site of O, with 3 In at 2.18 to 2.35 Å, 1 Zn at 2.57 Å and 3 O at 2.72 to 2.80 Å. Those two atoms are 2.57 Å apart. Its largest moments, in μB, are 0.44 on O and 0.42 on O.", "energy_eV": {"HSE06": 2041.111}, "of_which_Kumagai_Oba_correction_eV": 0.056, "nearest_atoms": ["Zn -0.39 -0.77 0.95", "F 0.39 0.77 -0.95", "O 0.40 -1.98 2.40", "O -1.96 -1.45 -0.17", "O -1.99 0.24 1.77", "O 0.78 -1.93 -0.37", "O 0.75 0.76 1.87", "In -0.81 2.38 -1.81", "In 1.87 -0.68 -1.75", "In 1.82 1.95 0.49", "O 0.43 3.42 -0.33", "O 3.09 0.38 -0.33", "O -1.85 0.78 -2.69"], "next_state_found": {"method": "HSE06", "higher_by_eV": {"HSE06": 0.11}, "net_spin_μB": 1, "structure": "One F lies on a 4-fold site of O, with 3 In at 2.19 to 2.37 Å, 1 Zn at 2.46 Å and 5 O at 2.74 to 2.83 Å. One Zn lies 0.33 Å from a 6-fold site of In, with 5 O at 2.01 to 2.52 Å and 1 F at 2.46 Å. Those two atoms are 2.46 Å apart. Its largest moments, in μB, are 0.73 on O."}}, {"method": "HSE06", "charge": 0, "stable_for_fermi_levels_eV": [0.5, 2.6], "net_spin_μB": 0, "structure": "One Zn lies on a 6-fold site of In, with 5 O at 2.05 to 2.25 Å and 1 F at 2.63 Å. One F lies on a 4-fold site of O, with 3 In at 2.17 to 2.35 Å, 1 Zn at 2.63 Å and 2 O at 2.72 to 2.80 Å. Those two atoms are 2.63 Å apart.", "energy_eV": {"HSE06": 2041.615}, "of_which_Kumagai_Oba_correction_eV": 0, "nearest_atoms": ["Zn -0.96 -0.46 -0.77", "F 0.96 0.46 0.77", "O -1.90 -1.89 0.35", "O 0.30 -1.86 -1.56", "O -2.37 0.44 -1.97", "In 1.81 -0.74 2.38", "In 1.75 1.93 -0.69", "O -1.88 0.85 0.78", "O 0.40 0.88 -1.96", "In -0.49 1.88 1.94", "O 0.34 0.50 3.43", "O 0.34 3.16 0.38", "O 2.71 -1.78 0.78"], "next_state_found": {"method": "HSE06", "higher_by_eV": {"HSE06": 0.03}, "net_spin_μB": 0, "structure": "One Zn lies on a 6-fold site of In, with 5 O at 2.00 to 2.20 Å. One F lies on a 4-fold site of O, with 3 In at 2.20 to 2.29 Å, 1 Zn at 2.60 Å and 4 O at 2.73 to 2.84 Å. Those two atoms are 2.60 Å apart."}}], "search": {"charges_tried": [-2, -1, 0, 1, 2], "r2SCAN_relaxations_in_the_small_cell": 228, "r2SCAN_relaxations_in_the_main_cell": 13, "HSE06_relaxations": 14}, "host_crystal": {"lattice": "relaxed in r²SCAN", "primitive_cell_Å": ["5.0785 5.0785 5.0785", "5.0785 -5.0785 -5.0785", "-5.0785 5.0785 -5.0785"], "atoms_Å": ["In 0.0000 0.0000 0.0000", "In 0.0000 5.0785 0.0000", "In 0.0000 0.0000 -5.0785", "In 5.0785 0.0000 0.0000", "In -2.1945 5.0785 -2.5393", "In 7.2731 0.0000 -2.5393", "In 2.1945 0.0000 -2.5393", "In 2.8840 5.0785 -2.5393", "In 2.5393 2.8840 0.0000", "In 2.5393 2.1945 -5.0785", "In 7.6178 2.1945 0.0000", "In -2.5393 2.8840 -5.0785", "In 0.0000 2.5393 -7.2731", "In 5.0785 2.5393 2.1945", "In 5.0785 2.5393 -2.8840", "In 0.0000 2.5393 -2.1945", "O 0.9685 1.4232 -3.7361", "O 4.1100 3.6553 -1.3424", "O -0.9685 3.6553 -3.7361", "O 6.0471 1.4232 -1.3424", "O 0.9685 8.7339 -1.3424", "O 4.1100 -3.6553 -3.7361", "O -0.9685 6.5017 -1.3424", "O 6.0471 -1.4232 -3.7361", "O 1.3424 6.0471 -3.6553", "O 3.7361 -0.9685 -1.4232", "O 1.3424 4.1100 -1.4232", "O 3.7361 0.9685 -3.6553", "O 3.7361 6.0471 3.6553", "O 1.3424 -0.9685 -8.7339", "O 3.7361 4.1100 1.4232", "O 1.3424 0.9685 -6.5017", "O 1.4232 6.4210 0.9685", "O 3.6553 -1.3424 -6.0471", "O 3.6553 6.4210 -0.9685", "O 1.4232 -1.3424 -4.1100", "O 3.6553 3.7361 -4.1100", "O 1.4232 1.3424 -0.9685", "O 1.4232 3.7361 -6.0471", "O 3.6553 1.3424 0.9685"], "static_permittivity_in_r2SCAN_xx_yy_zz": [10.5, 10.5, 10.5], "supercells": {"small": {"atoms": 80, "nearest_image_Å": 10.2}, "main": {"atoms": 160, "nearest_image_Å": 14.4, "matrix": [[-1, 1, 0], [-1, -1, -2], [-1, -2, -1]], "k_point": [-0.02, 0.52, -0.25]}, "large": {"atoms": 320, "nearest_image_Å": 17.6}}}, "notes_on_the_results": {"notes_with_values_in_HSE06_unless_they_name_another_method": ["Zn_In(+1) has a state in which atoms of the host have joined or left their sites to take the further holes, which isn't counted. It would lie under the less positive charges for a Fermi level below 1.16 eV. The state that is given lies 0.91 eV above it.", "Zn_In(+2) has a state in which atoms of the host have joined or left their sites to take the further holes, which isn't counted. It would lie under the less positive charges for a Fermi level below 1.01 eV.", "In HSE06 the host traps a hole by itself, 0.11 eV from the band's edge, so a further one that a defect holds no more than 0.05 eV deeper isn't counted."]}, "run_times": ["search of many r²SCAN relaxations, four at a time, in the small cell, 8 runs (80 atoms): 469 to 1,851 s each on 16 vCPUs (AMD EPYC).", "r²SCAN relaxation, in the main cell, 22 runs: 64 to 267 s each on 8 vCPUs (AMD EPYC, Intel Xeon).", "HSE06 band edges, in the primitive cell (40 atoms): 15 s on 32 vCPUs (AMD EPYC).", "r²SCAN band edges, in the primitive cell, 2 runs (40 atoms): 7 to 12 s each on 32 vCPUs (AMD EPYC).", "HSE06 relaxation, in the main cell, 15 runs: 6 to 54 s each on one H100.", "r²SCAN relaxation, in the large cell: 54 s on 32 vCPUs (AMD EPYC).", "r²SCAN relaxation, in the large cell, 2 runs: 6 to 11 s each on one H100.", "PBE0 relaxation, in the main cell, 4 runs: 7 to 27 s each on one H100.", "PBE0 band edges, in the primitive cell (40 atoms): 12 s on 32 vCPUs (AMD EPYC)."]}